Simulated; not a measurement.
{"material": "amorphous SiO₂/largely crystalline HfO₂ with an oxide layer of 50% Sn and 50% W, at 10.9×10¹⁴ cations/cm²", "family": "thinner and thicker dipole layers between amorphous silica and largely crystalline hafnia", "design": {"dopant": "W", "codopant": "Sn", "share": 50, "cations": 12}, "added_cations_1e14_per_cm2": {"Sn": 5.44, "W": 5.44}, "method": "Learned potentials made this structure. NEP89 quenched the two films, and PET-MAD relaxed them, and then, with every mass set to 25 u, melted the middle of the stack at 5000 K, held it at 3200 K for 4.5 ps, cooled it to 1400 K in 9 ps and then to 100 K, and relaxed it. r²SCAN at 500 eV (PAW, Γ point, dipole correction) then relaxed it for up to 12 steps, towards 0.12 eV/Å. Atoms tagged 0 stayed where the potentials put them, and those tagged 2 moved as one body. The undoped stacks' and crystalline oxides' values were calculated beforehand in the DFT code, with the same PAW files. A threshold shift is the vacuum step of a blank, which is the same stack with a layer of HfO₂, less this stack's. The blank's layer has as many cations as this one. What HSE06 adds to the blank is taken from a blank with eight. No cell was tested for whether bonds still join the silica to the hafnia.", "check_against_measurements": "At this dose the method failed its check. With La, Al and Y, mean shifts from the blank were 0.37 V off, where predicting no shift gives 0.29, though the three came out in the measured order. From the stack with no layer, which wasn't the check's zero, they were 0.20 V off. The measured values were interpolated or scaled from other doses, and the other elements and quantities are unchecked at this one. No measured shift was compared for Sn. No measured shift was compared for W.", "limits": "There is no silicon channel, gate metal or fixed charge, and the layer was put at the interface by hand. The potentials have no explicit long-range electrostatics. PET-MAD's energies favour large dipoles more than r²SCAN's do, so it probably exaggerates differences between layers. The slab's free faces can set its gap. The melt's height is fixed by an assumed volume for each oxide, which the added thickness mostly repeats.", "note": "This is one small glass. Its step scatters from glass to glass by 0.6 to 1.2 V, depending on the layer, so only the mean of many is a prediction. A state's shares are as the DFT code divides it among the atoms, and another division would give other shares.", "zero_of_the_shifts": "The blank only adds HfO₂ to HfO₂, which should shift nothing, yet its vacuum step lies 0.41 ± 0.05 V from that of the stack with no layer, for an unknown cause. So the zero of these shifts is unsure by about that much, and those from the blank were mostly more negative than the measured ones.", "threshold_shift_of_all_cells_V": {"mean": -0.424, "standard_error": 0.084, "cells": 115, "mean_from_the_stack_with_no_layer": -0.031}, "r2SCAN": {"vacuum_step_hafnia_less_silica_eV": -1.966, "slab_gap_eV": 2.374, "highest_filled_state_shares": {"Si": 0.0, "O": 0.94, "Hf": 0.05, "W": 0.0, "Sn": 0.0}, "lowest_empty_state_shares": {"Si": 0.01, "O": 0.39, "Hf": 0.01, "W": 0.57, "Sn": 0.02}, "threshold_shift_V": 0.512, "largest_force_left_eV_per_angstrom": 0.092, "dopants": {"Sn": {"effective_coordination_number": 4.99, "oxygen_bond_angstrom": 2.006, "share_of_its_oxygens_on_Si": 0.37, "share_of_its_oxygens_on_Hf": 0.33}, "W": {"effective_coordination_number": 4.34, "oxygen_bond_angstrom": 1.821, "share_of_its_oxygens_on_Si": 0.17, "share_of_its_oxygens_on_Hf": 0.17}}, "Si_O_Si_bridges": 40, "oxygens_on_one_Si": 16, "O_O_bonds": 0}, "structure_from_the_learned_potentials": {"cell_angstrom": [10.5, 10.5, 32.0], "elements": "Si O O O O Si O Si O O O O O O O O Si O O O O Si Si O Si Si Si Si O O O O O O O O O Si O O O Si Si O O O Si O Si Si Si Si O O Si O O O O O O O Si Si O O Si Si O Si O O O O O O O Hf O O O O O O Hf Hf Hf Hf Hf Hf Hf O O Hf Hf Hf Hf Hf Hf Hf Hf Hf Hf O O O O O Hf O O O Hf O O Hf O O O O O O O O O O O O O Hf O O Hf O O O O O Hf O O O O O W O O O O O Sn W O O Sn W W O O O O O O O O O O O W O Sn Sn O Sn O Sn O O O O W O O O O O", "tags": "000001100110010111111111100010001000000110111110011101001001010011111110221112121112121112222121111112212212211121221112221222122211222211122112111111111111111111111111111111111111111111", "positions_angstrom": [[9.438, 1.567, 7.445], [3.667, 6.087, 7.604], [10.252, 8.343, 5.824], [7.912, 2.169, 7.598], [0.241, 3.894, 8.726], [2.024, 5.495, 11.878], [9.543, 5.039, 15.134], [0.986, 3.529, 7.353], [6.335, 0.138, 7.359], [6.114, 6.547, 12.283], [1.172, 9.569, 12.514], [3.45, 8.221, 9.128], [4.907, 9.695, 5.468], [6.088, 2.624, 16.136], [9.073, 8.654, 8.324], [2.395, 1.486, 12.784], [9.981, 1.496, 10.414], [5.175, 0.682, 11.568], [0.732, 2.356, 10.991], [7.983, 3.931, 17.226], [3.387, 6.357, 11.756], [4.848, 6.947, 11.3], [4.671, 0.21, 18.372], [1.062, 5.919, 13.176], [10.256, 5.03, 9.802], [6.342, 1.71, 7.715], [2.511, 9.424, 8.538], [1.383, 8.343, 6.028], [3.763, 9.86, 13.44], [2.467, 2.821, 7.475], [5.47, 8.047, 7.408], [5.261, 2.635, 6.898], [7.555, 3.631, 13.363], [9.355, 0.16, 6.664], [1.267, 4.969, 6.679], [10.402, 2.577, 6.589], [9.43, 6.233, 9.064], [3.481, 10.419, 5.879], [10.253, 1.352, 8.839], [1.875, 10.068, 9.881], [5.2, 6.535, 9.739], [2.72, 5.62, 6.358], [3.057, 0.698, 14.001], [1.116, 5.541, 10.544], [5.771, 1.735, 9.221], [4.747, 8.568, 11.363], [2.234, 2.508, 11.573], [7.583, 8.795, 6.079], [6.082, 9.27, 6.544], [5.011, 1.984, 10.613], [4.999, 9.79, 12.389], [9.294, 7.75, 9.627], [2.229, 6.995, 5.594], [8.473, 1.943, 10.706], [9.071, 9.065, 6.735], [2.196, 9.582, 5.309], [8.64, 6.822, 13.616], [1.453, 8.596, 7.634], [3.56, 4.339, 5.691], [8.037, 7.952, 10.602], [3.37, 10.364, 7.52], [10.19, 1.296, 13.577], [4.518, 7.212, 8.417], [3.714, 2.834, 6.378], [6.355, 9.43, 13.184], [9.205, 4.588, 10.957], [4.762, 1.753, 16.037], [6.389, 4.055, 16.834], [2.434, 3.98, 12.189], [0.759, 9.505, 10.944], [5.727, 3.327, 11.2], [3.457, 1.497, 5.448], [0.27, 9.759, 24.664], [3.774, 1.985, 24.872], [7.267, 8.79, 20.916], [1.962, 5.89, 23.246], [7.219, 0.954, 20.972], [7.273, 0.513, 26.253], [5.485, 3.605, 22.907], [7.268, 9.759, 24.666], [3.885, 3.469, 20.798], [2.069, 2.235, 19.058], [2.068, 3.193, 22.957], [5.52, 6.92, 26.684], [3.718, 3.461, 18.765], [3.772, 0.511, 26.252], [7.418, 4.693, 22.541], [7.319, 10.039, 22.523], [2.231, 7.11, 21.567], [2.021, 8.35, 25.149], [9.022, 3.104, 25.168], [9.019, 4.478, 26.638], [2.022, 1.663, 26.688], [8.861, 7.458, 20.926], [5.521, 8.35, 25.148], [0.34, 9.744, 22.538], [1.95, 1.872, 21.16], [5.53, 2.056, 21.27], [5.451, 7.678, 21.173], [3.537, 4.574, 22.564], [3.732, 10.075, 22.625], [7.27, 5.77, 26.263], [3.77, 5.77, 26.263], [6.427, 7.513, 16.704], [9.02, 6.919, 26.684], [5.52, 9.724, 26.616], [8.003, 9.367, 17.686], [2.019, 4.478, 26.637], [5.522, 3.102, 25.169], [2.093, 8.586, 23.081], [5.571, 0.726, 22.83], [1.912, 0.599, 22.847], [0.27, 5.769, 26.262], [6.954, 6.414, 21.735], [3.769, 4.51, 24.684], [0.272, 0.513, 26.252], [3.034, 10.343, 18.345], [2.258, 7.441, 19.374], [3.775, 0.965, 21.16], [0.27, 4.511, 24.682], [5.521, 4.478, 26.637], [7.271, 4.512, 24.682], [2.645, 5.047, 18.149], [0.271, 1.988, 24.873], [9.024, 9.722, 26.617], [2.02, 6.919, 26.682], [5.548, 8.694, 22.998], [3.771, 7.233, 24.867], [0.27, 7.233, 24.865], [9.021, 8.349, 25.149], [8.944, 8.579, 22.927], [8.978, 3.382, 23.039], [2.023, 3.102, 25.169], [9.022, 1.662, 26.69], [7.271, 7.233, 24.866], [7.273, 1.988, 24.874], [9.153, 2.172, 19.14], [9.959, 8.546, 19.101], [0.429, 4.596, 22.484], [5.524, 1.662, 26.691], [2.022, 9.725, 26.617], [4.185, 6.272, 21.81], [0.338, 2.684, 16.817], [3.766, 9.758, 24.664], [2.324, 6.741, 17.556], [10.232, 4.766, 18.716], [7.985, 7.0, 19.076], [1.398, 6.033, 15.962], [7.253, 3.465, 20.986], [5.0, 1.664, 19.083], [1.781, 1.26, 17.163], [9.592, 3.396, 17.926], [8.971, 9.42, 13.108], [0.385, 0.03, 17.874], [7.651, 3.512, 11.449], [0.181, 6.461, 14.712], [9.677, 8.961, 17.195], [5.607, 9.538, 18.925], [3.411, 2.269, 10.47], [9.321, 5.698, 21.902], [0.188, 2.93, 21.2], [1.942, 0.448, 15.191], [3.77, 7.293, 16.892], [3.471, 2.44, 16.851], [0.951, 0.096, 20.663], [4.987, 0.337, 16.769], [9.473, 7.428, 16.306], [9.225, 0.56, 22.424], [10.38, 10.126, 13.872], [1.758, 5.164, 21.031], [8.851, 2.151, 21.208], [7.542, 8.057, 12.476], [6.303, 5.173, 15.67], [7.709, 5.249, 14.36], [4.288, 1.622, 14.524], [1.384, 9.298, 19.209], [5.418, 4.288, 18.064], [9.987, 10.477, 10.903], [5.362, 7.032, 19.255], [0.519, 8.176, 14.463], [6.626, 7.968, 18.319], [1.176, 8.242, 17.272], [3.644, 8.724, 21.109], [0.371, 8.023, 21.324], [0.19, 8.085, 10.428], [9.784, 10.064, 15.679]]}, "structure_after_r2SCAN": {"cell_angstrom": [10.5, 10.5, 32.0], "elements": "Si O O O O Si O Si O O O O O O O O Si O O O O Si Si O Si Si Si Si O O O O O O O O O Si O O O Si Si O O O Si O Si Si Si Si O O Si O O O O O O O Si Si O O Si Si O Si O O O O O O O Hf O O O O O O Hf Hf Hf Hf Hf Hf Hf O O Hf Hf Hf Hf Hf Hf Hf Hf Hf Hf O O O O O Hf O O O Hf O O Hf O O O O O O O O O O O O O Hf O O Hf O O O O O Hf O O O O O W O O O O O Sn W O O Sn W W O O O O O O O O O O O W O Sn Sn O Sn O Sn O O O O W O O O O O", "tags": "000001100110010111111111100010001000000110111110011101001001010011111110221112121112121112222121111112212212211121221112221222122211222211122112111111111111111111111111111111111111111111", "positions_angstrom": [[9.438, 1.567, 7.445], [3.667, 6.087, 7.604], [10.252, 8.343, 5.824], [7.912, 2.169, 7.598], [0.241, 3.894, 8.726], [2.188, 5.386, 11.794], [10.132, 4.902, 15.143], [0.986, 3.529, 7.353], [6.335, 0.138, 7.359], [6.231, 6.394, 12.165], [1.338, 9.429, 12.456], [3.45, 8.221, 9.128], [4.907, 9.695, 5.468], [6.736, 2.383, 16.23], [9.073, 8.654, 8.324], [2.653, 1.56, 13.048], [10.076, 1.414, 10.441], [5.514, 0.548, 11.584], [0.9, 2.128, 11.081], [8.677, 3.593, 17.386], [3.513, 6.279, 11.642], [4.978, 6.871, 11.235], [5.433, -0.088, 18.428], [1.455, 5.724, 13.243], [10.272, 5.035, 9.804], [6.342, 1.71, 7.715], [2.511, 9.424, 8.538], [1.383, 8.343, 6.028], [3.984, 9.858, 13.426], [2.467, 2.821, 7.475], [5.47, 8.047, 7.408], [5.261, 2.635, 6.898], [7.91, 3.465, 13.467], [9.355, 0.16, 6.664], [1.267, 4.969, 6.679], [10.402, 2.577, 6.589], [9.43, 6.233, 9.064], [3.481, 10.419, 5.879], [10.253, 1.352, 8.839], [1.89, 10.086, 9.867], [5.28, 6.513, 9.663], [2.72, 5.62, 6.358], [3.475, 0.71, 14.135], [1.136, 5.509, 10.578], [5.859, 1.759, 9.243], [4.879, 8.487, 11.364], [2.403, 2.331, 11.651], [7.583, 8.795, 6.079], [6.082, 9.27, 6.544], [5.187, 1.856, 10.689], [5.221, 9.677, 12.397], [9.335, 7.751, 9.618], [2.229, 6.995, 5.594], [8.607, 1.921, 10.804], [9.071, 9.065, 6.735], [2.196, 9.582, 5.309], [8.752, 6.657, 13.668], [1.453, 8.596, 7.634], [3.56, 4.339, 5.691], [8.145, 7.985, 10.665], [3.37, 10.364, 7.52], [10.471, 1.004, 13.787], [4.518, 7.212, 8.417], [3.714, 2.834, 6.378], [6.52, 9.232, 13.24], [9.231, 4.595, 10.969], [5.395, 1.533, 16.112], [7.07, 3.749, 17.029], [2.638, 3.875, 11.993], [0.818, 9.445, 10.917], [5.839, 3.205, 11.346], [3.457, 1.497, 5.448], [1.02, 9.24, 24.843], [4.524, 1.466, 25.051], [7.971, 8.323, 21.086], [2.707, 5.387, 23.391], [7.966, 0.475, 21.16], [8.023, -0.006, 26.432], [6.237, 3.102, 23.084], [8.019, 9.24, 24.845], [4.598, 2.978, 21.007], [2.795, 1.87, 19.247], [2.824, 2.697, 23.133], [6.271, 6.401, 26.863], [4.43, 3.142, 18.974], [4.522, -0.008, 26.43], [8.162, 4.173, 22.733], [8.055, 9.548, 22.7], [2.948, 6.617, 21.678], [2.771, 7.831, 25.328], [9.772, 2.584, 25.347], [9.77, 3.958, 26.816], [2.773, 1.144, 26.867], [9.572, 6.932, 21.2], [6.272, 7.831, 25.327], [1.104, 9.235, 22.699], [2.73, 1.4, 21.342], [6.263, 1.567, 21.429], [6.188, 7.157, 21.389], [4.283, 4.093, 22.764], [4.474, 9.573, 22.799], [8.021, 5.25, 26.442], [4.521, 5.251, 26.441], [7.287, 7.218, 16.94], [9.771, 6.4, 26.862], [6.27, 9.205, 26.794], [8.838, 9.054, 17.928], [2.769, 3.958, 26.816], [6.272, 2.582, 25.348], [2.845, 8.072, 23.241], [6.308, 0.229, 22.993], [2.656, 0.104, 23.026], [1.021, 5.25, 26.44], [7.717, 5.927, 21.962], [4.519, 3.99, 24.862], [1.022, -0.006, 26.43], [3.808, 10.028, 18.445], [3.011, 7.049, 19.487], [4.526, 0.453, 21.316], [1.02, 3.992, 24.861], [6.271, 3.959, 26.816], [8.022, 3.992, 24.861], [3.337, 4.705, 18.257], [1.022, 1.469, 25.052], [9.774, 9.203, 26.795], [2.77, 6.4, 26.861], [6.294, 8.191, 23.186], [4.522, 6.714, 25.046], [1.02, 6.714, 25.044], [9.772, 7.829, 25.328], [9.664, 8.077, 23.106], [9.716, 2.845, 23.218], [2.773, 2.583, 25.347], [9.772, 1.143, 26.869], [8.021, 6.713, 25.044], [8.023, 1.468, 25.053], [9.853, 1.774, 19.329], [10.856, 8.175, 19.199], [1.177, 4.086, 22.661], [6.274, 1.143, 26.87], [2.772, 9.205, 26.796], [4.904, 5.742, 21.906], [1.02, 2.481, 17.054], [4.517, 9.239, 24.842], [3.127, 6.407, 17.644], [10.837, 4.433, 19.033], [8.805, 6.648, 19.298], [2.227, 5.769, 15.984], [8.001, 2.986, 21.16], [5.73, 1.318, 19.235], [2.468, 1.043, 17.341], [10.245, 3.078, 18.183], [9.158, 9.178, 13.295], [1.15, -0.276, 18.027], [7.755, 3.467, 11.547], [0.87, 6.256, 14.906], [10.488, 8.669, 17.384], [6.388, 9.249, 18.956], [3.57, 1.958, 10.582], [10.042, 5.166, 22.13], [0.935, 2.413, 21.394], [2.552, 0.396, 15.435], [4.631, 6.897, 17.07], [4.176, 2.203, 17.045], [1.77, -0.406, 20.825], [5.667, 0.107, 16.818], [10.312, 7.096, 16.492], [9.988, 0.038, 22.56], [10.648, 9.817, 13.925], [2.474, 4.672, 21.172], [9.596, 1.657, 21.39], [7.659, 7.828, 12.535], [6.954, 4.935, 15.952], [8.244, 5.018, 14.528], [4.83, 1.494, 14.616], [2.254, 8.949, 19.277], [6.14, 3.929, 18.304], [10.026, 10.393, 10.946], [6.154, 6.717, 19.431], [1.048, 7.959, 14.477], [7.452, 7.671, 18.555], [2.066, 7.968, 17.335], [4.41, 8.231, 21.283], [1.073, 7.489, 21.522], [0.272, 8.042, 10.358], [10.448, 9.728, 15.83]]}, "run_times": ["melt and quench of 2 cells with the learned potential PET-MAD, 64 runs (186 atoms): 2,515 to 9,291 s each on 4 vCPUs (AMD EPYC, Intel Xeon).", "r²SCAN relaxation, 127 runs (186 atoms): 167 to 864 s each on 16 vCPUs (AMD EPYC, Intel Xeon).", "HSE06 single point, 4 runs (186 atoms): 613 to 890 s each on 16 vCPUs (AMD EPYC)."]}